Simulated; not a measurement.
{"formula": "Ba2MgIn3", "space_group": "Fmmm", "property": "electric field gradients and quadrupole couplings", "method": {"name": "r²SCAN", "program": "dft", "known_error": "In our tests on 74 crystals, 83 quadrupole couplings of various elements lay typically 10% from the measured ones, and within 25% four times in five, though small ones can be far off."}, "notes": ["The gradients are for atoms at rest. Vzz is the tensor's principal value of largest size. A coupling is the size of eQVzz/h, for the isotope's tabulated quadrupole moment Q (Stone, IAEA, INDC(NDS)-0833, 2021). A site's number counts its element's sites in the structure's order.", "Spin–orbit coupling is left out, which can move the gradients at and beside In. In our tests it moved some heavy elements' by next to nothing, and Bi's in Bi₂Se₃ by over half."], "caution": "Some of these results are doubtful; see the notes after them.", "values": {"sites": {"Ba1": {"Vzz_1e21_V_per_m2": 3.36, "asymmetry": 0.54, "isotope": "137Ba", "quadrupole_coupling_size_MHz": 19.2, "highest_NQR_line_MHz": 10.1}, "Ba2": {"Vzz_1e21_V_per_m2": 2.93, "asymmetry": 0.87, "isotope": "137Ba", "quadrupole_coupling_size_MHz": 16.7, "highest_NQR_line_MHz": 9.36}, "Mg": {"Vzz_1e21_V_per_m2": 2.62, "asymmetry": 0.09, "isotope": "25Mg", "quadrupole_coupling_size_MHz": 12.6, "highest_NQR_line_MHz": 3.78}, "In1": {"Vzz_1e21_V_per_m2": 8.02, "asymmetry": 0.65, "Vzz_axis": "along a", "isotope": "115In", "quadrupole_coupling_size_MHz": 150, "highest_NQR_line_MHz": 24.1}, "In2": {"Vzz_1e21_V_per_m2": 14.8, "asymmetry": 0.38, "Vzz_axis": "along a", "isotope": "115In", "quadrupole_coupling_size_MHz": 277, "highest_NQR_line_MHz": 45.6}}}, "structure": {"cell": {"a": 8.83, "b": 10.383, "c": 17.974}, "sites": [["Ba", "8f", 0.25, 0.25, 0.25], ["Ba", "8g", 0.2445, 0, 0], ["Mg", "8i", 0, 0, 0.1682], ["In", "8i", 0, 0, 0.3338], ["In", "16m", 0, 0.2465, 0.4163]], "relaxed_in": "r²SCAN", "starting_structure": "a calculated one from the Alexandria database"}, "ground_state": {"method": "r²SCAN", "program": "dft", "energy_above_hull_meV_per_atom": 58, "magnetic_order": "none"}, "notes_on_the_results": {"notes": ["By Löwdin's projections, In1's p orbital along the axis of Vzz holds 0.83 electrons, and the two across it 0.83 each on average; In2's p orbital along the axis of Vzz holds 0.65 electrons, and the two across it 0.83 each on average. These counts move charge from anions to cations, so they compare only between sites with like neighbours, and to about 0.03 electron. In our tests an imbalance of under 0.2 electron followed the gradient poorly.", "At Ba1, Ba2 and Mg, a coarser mesh of k-points may change the gradient by up to a quarter, or by 0.04 × 10²¹ V/m² where it is small.", "Where the asymmetry is near 1, Vzz's sign and axis say little.", "The remaining notes are on the crystal's structure and ground state.", "Another structure of this formula, one from Alexandria in space group Cm, lies 53 meV per atom below the crystal."]}, "run_times": {"this_property": ["r²SCAN single point with electric field gradients, 2 runs (12 atoms): 16 s (243 k-points) and 29 s (504 k-points) on 16 vCPUs (Intel Xeon).", "r²SCAN single point (12 atoms, 243 k-points): 28 s on 16 vCPUs (Intel Xeon).", "Together these used 19 vCPU-minutes."]}}